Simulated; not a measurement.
{"what": "The passage of one Sc atom through monolayer h-BN with no defect.", "series": ["Metals through monolayer h-BN with no defect (the metal changes)", "Sc through openings in monolayer h-BN (the opening changes)", "Sc through sheets with no defect (the sheet changes)"], "method": "Plane-wave PAW DFT in our DFT code, with a smooth cutoff about 510 eV, Gaussian smearing of 0.01 eV, a dipole correction and a search for lower electronic states at each minimum and top. Structures, and every value that names no other method, are from r²SCAN+rVV10 on Γ alone, at its own lattice constant. The values of HSE06+rVV10, rev-vdW-DF2, RPBE are single points at those structures, and not their own minima or saddles. HSE06's rVV10 has our DFT code's own fitted damping. RPBE has no dispersion. The periodic cell is neutral, with one guest, and the sheet free-standing, with no substrate, metal film or field. Energies are static, with no zero-point or thermal terms, and with collinear spin and no spin–orbit coupling.", "search": "The learned potential PET-MAD-S 1.6 proposed the structures: it dropped the atom on up to ten spots of each face (or of one, where they're alike) and put it at 16 random places in the sheet, all within 2.3 Å of the cell's middle, and relaxed 4 ways through, of which 1 had its minima relaxed in DFT. The minima and tops given here were then relaxed in r²SCAN+rVV10, with every atom free and the cell fixed, the tops by a climbing elastic band. The atom was also dropped on any of the usual sites that those lacked in r²SCAN+rVV10 itself. The path is the lowest over all those hops, which may be joined through copies by symmetry. Hops that looked far lower than the highest weren't climbed. No path was tried on which the atom stays behind in place of one of the sheet's, so a lower route may exist.", "lab_check": "The barriers are unchecked, as we found no measured one for a metal's passage through a known opening. Against related measurements, mostly on supported sheets or bulk crystals, r²SCAN+rVV10 missed two of our marks. Taking a top under the free atom's energy plus 0.3 eV as passable, it gave 4 of 5 reported outcomes (3 of them inferred with DFT's help), but not the only one that was blocked, Au at bilayer silica. For K on graphene it gave a binding 46% (0.46 eV) stronger, and a height just over 7% lower, than those on graphite, against marks of 25% and 7%. It met our marks on 6 bond lengths in graphene's holes (1.2% off on average; 4 are EXAFS fits of N-doped carbon powders) and on adatoms' sites and magnetism (5 of 6 right, but not Co's site).", "known_errors": "The search can miss a lower path or minimum. A second one, with other random starts and twice the effort, moved 5 of 58 random cases' barriers by over 0.1 eV: one down by 0.4 eV (53%), and four up by 8 to 14%. Another learned potential led DFT to a barrier over 0.1 eV lower in 2 of 27 (by 4 to 5%), and to such a deeper minimum in 1 of 28 (by 7% of its binding). Cells about twice as large moved 10 barriers by 0.05 eV on average (1.5% of their mean, but 45% of the smallest), and their binding energies by up to 7%, though the cases that depend most on the k-mesh weren't among them. In 4 cases VASP, on the same structures, differed by up to 0.02 eV in the barrier (at most 8%) and up to 0.13 eV in the binding energy (29% of that one).", "definitions": "A minimum counts if the guest has pulled none of the sheet's atoms from its place, or else only where no other was found. A landing is the lowest such one that an atom dropped from that side relaxed into, which can lie within the sheet, or at which the proposed paths stopped at over 0.5 Å from the middle on that side, if the way from there has the same top. A barrier is the path's top over that landing, so it leaves out the energy to get away again afterwards. The binding energy is the free atom's and the empty sheet's, less that of the deepest minimum that counts, which needn't lie on the path. A height is over the sheet's middle plane, as that lies about the atom. The solid metal is hcp Sc.", "empty_sheet": {"cell": "B36N36", "unstrained_lattice_constant_A": 2.499, "faces_are_alike": true, "widest_straight_channel_radius_to_the_nuclei_A": 1.44, "buckling_A": 0.01, "cell_moment_muB": {"r²SCAN+rVV10": 0.0, "HSE06+rVV10": 0.0, "rev-vdW-DF2": 0.0, "RPBE": 0.0}, "highest_filled_and_lowest_empty_level_from_the_upper_vacuum_eV": {"r²SCAN+rVV10": [-6.04, -0.84], "HSE06+rVV10": [-6.58, -1.03]}}, "free_atom_moment_muB": {"r²SCAN+rVV10": 1.0, "HSE06+rVV10": 1.0, "rev-vdW-DF2": 1.0, "RPBE": 1.0}, "outcome": "In r²SCAN+rVV10 the cell's moment is 3 μB at the upper landing and 1 at the top, so the barrier assumes that the spin changes freely on the way.", "energies": {"barrier_from_above_eV": {"r²SCAN+rVV10": 5.22, "HSE06+rVV10": 5.43, "rev-vdW-DF2": 4.96, "RPBE": 4.57}, "binding_energy_eV": {"r²SCAN+rVV10": 0.65, "HSE06+rVV10": 0.29, "rev-vdW-DF2": 0.53, "RPBE": -0.06}, "top_over_the_free_atom_eV": {"r²SCAN+rVV10": 4.57, "HSE06+rVV10": 5.14, "rev-vdW-DF2": 4.43, "RPBE": 4.64}, "deepest_minimum_over_the_solid_metal_eV": {"r²SCAN+rVV10": 3.55}, "top_over_the_solid_metal_eV": {"r²SCAN+rVV10": 8.77}}, "agreement": {"barrier_from_above": "The 4 functionals span 0.86 eV (16% of r²SCAN+rVV10's value), and agree on the sign.", "binding_energy": "The 4 functionals span 0.71 eV (109% of r²SCAN+rVV10's value), and differ in sign.", "top_over_the_free_atom": "The 4 functionals span 0.71 eV (16% of r²SCAN+rVV10's value), and agree on the sign."}, "rates": {"about": "log₁₀ of the passages a second of an atom at the upper landing, by Arrhenius's law with an assumed, and not calculated, attempt frequency of 10¹³ per second. It leaves out getting away on the far side, and the atom's leaving by easier ways.", "at_100_C": {"r²SCAN+rVV10": -57.5, "HSE06+rVV10": -60.3, "rev-vdW-DF2": -54.0, "RPBE": -48.7, "spread_in_decades": 11.6}, "at_400_C": {"r²SCAN+rVV10": -26.1, "HSE06+rVV10": -27.7, "rev-vdW-DF2": -24.1, "RPBE": -21.2, "spread_in_decades": 6.4}}, "landing_from_above": {"height_A": 2.09, "nearest_neighbours_A": {"N": [2.53, 2.53, 2.53], "B": [2.54, 2.54, 2.54]}, "guest_hirshfeld_moment_muB": 2.13, "guest_bader_charge_e": 0.54, "largest_move_of_a_sheet_atom_A": 0.04, "cell_moment_muB": {"r²SCAN+rVV10": 3.0, "HSE06+rVV10": 3.0, "rev-vdW-DF2": 3.0, "RPBE": 3.0}, "highest_filled_and_lowest_empty_level_from_the_upper_vacuum_eV": {"r²SCAN+rVV10": [-3.1, -1.82], "HSE06+rVV10": [-3.42, -1.8]}}, "top_of_the_path": {"height_A": 0.09, "nearest_neighbours_A": {"N": [1.97, 2.12, 2.29, 2.44], "B": [2.14, 2.34, 2.46, 2.55]}, "guest_hirshfeld_moment_muB": 0.05, "guest_bader_charge_e": 1.74, "sheet_bonds_opened": ["B–N from 1.44 to 3.74 Å", "B–N from 1.44 to 3.36 Å"], "largest_move_of_a_sheet_atom_A": 2.29, "cell_moment_muB": {"r²SCAN+rVV10": 1.0, "HSE06+rVV10": 1.0, "rev-vdW-DF2": 1.0, "RPBE": 1.0}, "highest_filled_and_lowest_empty_level_from_the_upper_vacuum_eV": {"r²SCAN+rVV10": [-4.38, -2.57], "HSE06+rVV10": [-4.87, -2.26]}, "energy_of_bending_the_sheet_alone_eV": 13.01}, "path": {"about": "From above to below, in r²SCAN+rVV10. Energies count from the landing from above, and the images' include the smearing's entropy.", "steps": [{"minimum_eV": 0.0, "height_A": 2.09, "nearest_neighbours_A": {"N": [2.53, 2.53, 2.53], "B": [2.54, 2.54, 2.54]}}, {"hop": "climbed", "top_eV": 5.22, "images_height_A": [2.09, 2.26, 1.87, 1.59, 0.09, -1.02, -1.68, -2.21, -2.09], "images_eV": [0.0, 0.15, 1.15, 3.73, 5.22, 4.89, 4.4, 0.62, 0.0], "images_cell_moment_muB": [3.0, 3.0, 1.0, 1.0, 1.0, 1.0, 1.0, 3.0, 3.0]}, {"minimum_eV": 0.0, "height_A": -2.09, "nearest_neighbours_A": {"N": [2.53, 2.53, 2.53], "B": [2.54, 2.54, 2.54]}}]}, "structures": {"about": "Cartesian positions in Å, from r²SCAN+rVV10, of the guest and of 24 of the sheet's atoms about its way.", "cell": [[14.996, 0.0, 0.0], [-7.498, 12.987, 0.0], [0.0, 0.0, 14.0]], "empty": ["B 0.00 1.44 0.00", "N 1.25 0.72 0.00", "B -1.25 3.61 0.00", "N 0.00 2.89 0.00", "B 2.50 -2.89 0.00", "B 1.25 -0.72 0.00", "N 2.50 -1.44 0.00", "B 2.50 1.44 0.00", "N 3.75 0.72 0.00", "B 1.25 3.61 0.00", "N 2.50 2.89 0.00", "B 3.75 -0.72 0.00", "N -3.75 0.72 0.00", "B -2.50 -2.89 0.00", "N -1.25 -3.61 0.00", "B -3.75 -0.72 0.00", "N -2.50 -1.44 0.00", "B -2.50 1.44 0.00", "N -1.25 0.72 0.00", "N -2.50 2.89 0.00", "B 0.00 -2.89 0.00", "N 1.25 -3.61 0.00", "B -1.25 -0.72 0.00", "N 0.00 -1.44 0.00"], "landing_from_above": ["Sc 0.00 0.00 2.11", "B 0.00 1.47 0.03", "N 1.25 0.72 0.03", "B -1.25 3.62 -0.01", "N 0.00 2.90 -0.01", "B 2.51 -2.89 -0.01", "B 1.27 -0.73 0.03", "N 2.51 -1.45 -0.01", "B 2.51 1.45 0.03", "N 3.75 0.72 0.01", "B 1.25 3.62 -0.01", "N 2.50 2.89 0.01", "B 3.76 -0.72 -0.01", "N -3.75 0.72 0.01", "B -2.51 -2.89 -0.01", "N -1.25 -3.61 0.01", "B -3.76 -0.72 -0.01", "N -2.51 -1.45 -0.01", "B -2.51 1.45 0.03", "N -1.25 0.72 0.03", "N -2.50 2.89 0.01", "B 0.00 -2.90 0.02", "N 1.25 -3.61 0.01", "B -1.27 -0.73 0.03", "N 0.00 -1.44 0.03"], "top_of_the_path": ["Sc 0.53 -0.65 -0.26", "B 0.03 1.53 0.76", "N 1.30 0.86 0.75", "B -1.27 3.65 0.48", "N -0.01 2.96 0.59", "B 2.52 -2.95 -0.45", "B 1.67 -1.54 -2.09", "N 2.56 -1.52 -0.87", "B 2.48 1.49 0.29", "N 3.68 0.72 -0.14", "B 1.25 3.66 0.39", "N 2.50 2.94 0.24", "B 3.73 -0.71 -0.43", "N -3.76 0.74 0.31", "B -2.48 -2.86 -0.15", "N -1.25 -3.57 -0.52", "B -3.78 -0.70 0.20", "N -2.53 -1.44 0.26", "B -2.51 1.46 0.46", "N -1.26 0.73 0.66", "N -2.51 2.91 0.44", "B 0.05 -3.04 -0.99", "N 1.27 -3.68 -0.47", "B -1.37 -0.77 0.72", "N 0.35 -1.96 -1.91"]}, "run_times": ["relaxation with r²SCAN+rVV10 in our DFT code (2 atoms): 4 s on 8 vCPUs (AMD EPYC).", "starting structures, relaxed by the learned potential PET-MAD-S 1.6 (72 atoms): 69 s on 4 vCPUs (AMD EPYC).", "r²SCAN+rVV10 relaxations in our DFT code, with searches for lower electronic states, 7 runs (72 to 73 atoms): 25 to 249 s each on 16 vCPUs (AMD EPYC).", "a search for resting places and paths, by the learned potential PET-MAD-S 1.6 (73 atoms): 973 s on 8 vCPUs (AMD EPYC).", "r²SCAN+rVV10 climbing elastic band in our DFT code, with a search for lower electronic states at its top (73 atoms): 1,674 s on 16 vCPUs (Intel Xeon).", "single points in our DFT code, with searches for lower electronic states, by r²SCAN+rVV10, rev-vdW-DF2, RPBE, 4 runs (1 to 73 atoms): 69 to 194 s each on 16 vCPUs (AMD EPYC).", "HSE06+rVV10 single point in our DFT code, started from r²SCAN+rVV10's, with searches for lower electronic states, 4 runs (1 to 73 atoms): 16 to 41 s each on one H200.", "single points in our DFT code, with searches for lower electronic states, by r²SCAN+rVV10 (72 atoms): 111 s on 16 vCPUs (AMD EPYC).", "r²SCAN+rVV10 relaxation of the solid metal in our DFT code (2 atoms): 41 s on 8 vCPUs (Intel Xeon)."]}